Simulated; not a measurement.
{"formula": "CoPa2ZrS5", "space_group": "Cmc2_1", "property": "band gap", "method": {"name": "HSE06, without phonons or spin–orbit coupling", "program": "dft", "known_error": "In our tests HSE06 left no gap in two magnets that are measured to have one of about 1 eV or more."}, "notes": ["The calculation keeps the crystal's symmetry, so it could miss a gap that needs orbitals or charges to order, or atoms to pair.", "The remaining notes are on the crystal's structure and ground state.", "Few compounds of Pa have been made, so a missing competing phase is likelier than usual.", "A partly filled 5f shell has several states in r²SCAN, and a calculation can end in one that is up to 0.1 eV per atom above the lowest, with another gap and another ranking of the magnetic orders. In our tests, r²SCAN's volumes for metals with moments on uranium, plutonium or americium ran from 6% too small to 15% too large.", "The ground state's moments on protactinium are the spins alone, without the orbital moments that spin–orbit coupling brings. The real moments on protactinium, and their order, may be quite different, and in many such metals they vanish.", "DFT can miss strong correlation in the 5f bands of protactinium, so the real states at the Fermi level may be quite different.", "r²SCAN can give a metal moments that are too large, or that the real one lacks, and can choose the wrong order.", "r²SCAN puts the magnetic metals Cr, Fe and Co too low in energy beside many of their compounds, so this crystal's energy above the hull may be too high."], "caution": "Some of these results are doubtful; see the notes after them.", "structure": {"cell": {"a": 3.638, "b": 16, "c": 11.545}, "sites": [["Co", "4a", 0, 0.0582, 0], ["Pa", "4a", 0, 0.3809, 0.2858], ["Pa", "4a", 0, 0.3914, 0.9316], ["Zr", "4a", 0, 0.3279, 0.6026], ["S", "4a", 0, 0.0037, 0.3352], ["S", "4a", 0, 0.1612, 0.605], ["S", "4a", 0, 0.1881, 0.9468], ["S", "4a", 0, 0.1948, 0.2679], ["S", "4a", 0, 0.4859, 0.5986]], "relaxed_in": "r²SCAN", "starting_structure": "a calculated one from the Alexandria database"}, "values": {"band_gap_eV": 0.0, "sizes_of_the_largest_moments_within_atomic_spheres_μB": {"Co": 1.35, "Pa": 0.91, "Zr": 0.19}}, "ground_state": {"method": "r²SCAN", "program": "dft", "energy_above_hull_meV_per_atom": 59, "band_gap_eV": 0.0, "band_gap_with_spin_orbit_eV": 0.0, "magnetic_order": "antiferromagnetic", "kind_of_order_is_decided_in_this_method": false}, "notes_on_the_results": {"notes": ["The moments change markedly in HSE06: one on Co is 1.35 μB, against 0.06 μB in r²SCAN.", "HSE06's run for the gap ends with other moments than the ground state's: the moment on one Co goes from 0.06 to 1.35 μB.", "The remaining notes are on the crystal's structure and ground state.", "The magnetic order is undecided, since the lowest states are too close to rank with confidence."]}, "run_times": {"this_property": ["HSE06 single point with band energies, unfinished (18 atoms, 81 k-points, bands at 8 k-points, spin-polarised): 5.0 h on 16 vCPUs (Intel Xeon).", "PBEsol+U single point, 5 runs (18 atoms, 10 k-points, spin-polarised): 74 s to 12 min each on 4 vCPUs (Intel Xeon), summing to 18 min.", "PBEsol+U search for the lowest filling of the orbitals (18 atoms, 10 k-points, spin-polarised, light settings): 5.1 min on 4 vCPUs (Intel Xeon).", "PBEsol+U single point, with its SCF unconverged (18 atoms, 10 k-points, spin-polarised): 7.2 min on 4 vCPUs (Intel Xeon).", "HSE06 single point with band energies (18 atoms, 81 k-points, bands at 8 k-points, spin-polarised): 4.2 h on 32 vCPUs (Intel Xeon).", "Together these used 216 vCPU-hours."]}}